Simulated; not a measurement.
{"formula": "SrMo2O4(PO4)2", "space_group": "P2_1/c", "property": "Bader charges", "method": {"name": "r²SCAN, with Bader's analysis of the density", "program": "our DFT code", "known_error": "In our tests on over 100 crystals, our DFT code's and VASP's mean charges of an element differed by 0.01 e in the median, and by about 0.3 e at most, in perchlorates, where our DFT code's match a calculation with all the electrons."}, "notes": ["Sites are numbered by element in the order of the structure's list, and are given only where an element's atoms differ by 0.05 e or more.", "A Bader charge is not an oxidation state: in a salt it's usually smaller, and in an alloy it also counts how the atoms share the space.", "Our own script averages the atoms' charges, and gives any maximum of the density on a bond between two like atoms of a non-metal or metalloid to those atoms.", "The remaining notes are on the crystal's structure and ground state.", "The gap in r²SCAN is typically 20 to 30% too narrow, by our tests."], "structure": {"cell": {"a": 6.345, "b": 12.307, "c": 11.829, "beta": 92.12}, "sites": [["Sr", "4e", 0.0057, 0.1255, 0.236], ["Mo", "4e", 0.2526, 0.1292, 0.5952], ["Mo", "4e", 0.2532, 0.6152, 0.5992], ["P", "4e", 0.243, 0.1231, 0.9583], ["P", "4e", 0.2423, 0.5653, 0.8887], ["O", "4e", 0.0584, 0.0827, 0.8799], ["O", "4e", 0.066, 0.6478, 0.9106], ["O", "4e", 0.1927, 0.0458, 0.4384], ["O", "4e", 0.2153, 0.6341, 0.4566], ["O", "4e", 0.2315, 0.2457, 0.9717], ["O", "4e", 0.2406, 0.0642, 0.0719], ["O", "4e", 0.233, 0.743, 0.6547], ["O", "4e", 0.2363, 0.0092, 0.6673], ["O", "4e", 0.2589, 0.5436, 0.7617], ["O", "4e", 0.2758, 0.225, 0.6998], ["O", "4e", 0.446, 0.0929, 0.8958], ["O", "4e", 0.4477, 0.6154, 0.9391]], "relaxed_in": "r²SCAN", "starting_structure": "a calculated one from the Open Quantum Materials Database"}, "values": {"mean_charges_e": {"Sr": 1.74, "Mo": 2.88, "P": 3.89, "O": -1.27}, "charges_of_unlike_sites_e": {"O1": -1.46, "O2": -1.45, "O3": -1.51, "O4": -0.88, "O5": -1.49, "O6": -1.52, "O7": -0.88, "O8": -0.88, "O9": -1.5, "O10": -0.89, "O11": -1.39, "O12": -1.42}, "mean_basin_volumes_Å3": {"Sr": 17.8, "Mo": 8.9, "P": 2.7, "O": 15.3}}, "ground_state": {"method": "r²SCAN", "program": "our DFT code", "energy_above_hull_meV_per_atom": 0, "magnetic_order": "none"}, "notes_on_the_results": {"notes": ["The basins leave out 3% of the cell, where the density is under 0.001 electrons per bohr³."]}, "run_times": {"this_property": ["Our DFT code, r²SCAN single point with Bader charges (68 atoms, 54 k-points): 54 s on 16 vCPUs (AMD EPYC)."]}}